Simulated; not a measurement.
{"formula": "NaCu4S4", "space_group": "P-3m1", "property": "Bader charges", "method": {"name": "r²SCAN, with Bader's analysis of the density", "program": "our DFT code", "known_error": "In our tests on over 100 crystals, our DFT code's and VASP's mean charges of an element differed by 0.01 e in the median, and by about 0.3 e at most, in perchlorates, where our DFT code's match a calculation with all the electrons."}, "notes": ["Sites are numbered by element in the order of the structure's list, and are given only where an element's atoms differ by 0.05 e or more.", "A Bader charge is not an oxidation state: in a salt it's usually smaller, and in an alloy it also counts how the atoms share the space.", "Our own script averages the atoms' charges, and gives any maximum of the density on a bond between two like atoms of a non-metal or metalloid to those atoms.", "Electrons between the atoms, as in an electride, count as an atom's unless the density has a maximum there."], "structure": {"cell": {"a": 3.797, "c": 12.087}, "sites": [["Na", "1a", 0, 0, 0], ["Cu", "2d", "1/3", "2/3", 0.1863], ["Cu", "2d", "1/3", "2/3", 0.6471], ["S", "2c", 0, 0, 0.4128], ["S", "2d", "1/3", "2/3", 0.8405]], "relaxed_in": "r²SCAN", "starting_structure": "a calculated one from the Materials Project"}, "values": {"mean_charges_e": {"Na": 0.86, "Cu": 0.5, "S": -0.72}, "charges_of_unlike_sites_e": {"Cu1": 0.45, "Cu2": 0.56, "S1": -0.44, "S2": -1.0}, "mean_basin_volumes_Å3": {"Na": 8.8, "Cu": 13.5, "S": 22.0}}, "ground_state": {"method": "r²SCAN", "program": "our DFT code", "energy_above_hull_meV_per_atom": 8, "magnetic_order": "none"}, "run_times": {"this_property": ["Our DFT code, r²SCAN single point with Bader charges (9 atoms, 676 k-points): 18 s on 4 vCPUs (AMD EPYC)."]}}